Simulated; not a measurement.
{"formula": "NaSnBrF2", "space_group": "P2_1/m", "property": "electric field gradients and quadrupole couplings", "method": {"name": "r²SCAN", "program": "dft", "known_error": "In our tests on 74 crystals, 83 quadrupole couplings of various elements lay typically 10% from the measured ones, and within 25% four times in five, though small ones can be far off."}, "notes": ["The gradients are for atoms at rest. Vzz is the tensor's principal value of largest size. A coupling is the size of eQVzz/h, for the isotope's tabulated quadrupole moment Q (Stone, IAEA, INDC(NDS)-0833, 2021). A site's number counts its element's sites in the structure's order.", "Spin–orbit coupling is left out, which can move the gradients at and beside Sn. In our tests it moved some heavy elements' by next to nothing, and Bi's in Bi₂Se₃ by over half.", "The remaining notes are on the crystal's structure and ground state.", "The gap of a halide in r²SCAN is typically 25 to 35% too narrow, by our tests."], "caution": "Some of these results are doubtful; see the notes after them.", "structure": {"cell": {"a": 6.611, "b": 4.003, "c": 7.992, "beta": 101.88}, "sites": [["Na", "2e", 0.171, 0.25, 0.4152], ["Sn", "2e", 0.2061, 0.25, 0.8886], ["Br", "2e", 0.5822, 0.25, 0.3166], ["F", "2e", 0.9767, 0.25, 0.1105], ["F", "2e", 0.9994, 0.25, 0.6531]], "relaxed_in": "r²SCAN", "starting_structure": "a calculated one from the Alexandria database"}, "values": {"sites": {"Na": {"Vzz_1e21_V_per_m2": -0.48, "asymmetry": 0.11, "isotope": "23Na", "quadrupole_coupling_size_MHz": 1.2, "highest_NQR_line_MHz": 0.604}, "Sn": {"Vzz_1e21_V_per_m2": -17.3, "asymmetry": 0.18}, "Br": {"Vzz_1e21_V_per_m2": -6.08, "asymmetry": 0.56, "Vzz_axis": "at 65° to its shortest bond (to Na)", "isotope": "79Br", "quadrupole_coupling_size_MHz": 45.4, "highest_NQR_line_MHz": 23.8}, "F1": {"Vzz_1e21_V_per_m2": -3.77, "asymmetry": 0.86}, "F2": {"Vzz_1e21_V_per_m2": 7.25, "asymmetry": 0.11}}}, "ground_state": {"method": "r²SCAN", "program": "dft", "energy_above_hull_meV_per_atom": 11, "magnetic_order": "none"}, "notes_on_the_results": {"notes": ["By Löwdin's projections, Br's p orbital along the axis of Vzz holds 1.90 electrons, and the two across it 1.82 each on average. These counts move charge from anions to cations, so they compare only between sites with like neighbours, and to about 0.03 electron. In our tests an imbalance of under 0.2 electron followed the gradient poorly.", "Where the asymmetry is near 1, Vzz's sign and axis say little."]}, "run_times": {"this_property": ["r²SCAN single point with electric field gradients (10 atoms, 180 k-points): 17 s on 4 vCPUs (Intel Xeon).", "r²SCAN single point (10 atoms, 180 k-points): 24 s on 4 vCPUs (Intel Xeon).", "Together these used 2.7 vCPU-minutes."]}}